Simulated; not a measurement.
{"formula": "RbAg2AsCl8", "space_group": "P-1", "property": "plasma frequency and Fermi velocity", "method": {"name": "r²SCAN+rVV10", "program": "The DFT code and BoltzTraP2 26.3.1", "known_error": "In our tests on 28 metals, its plasma frequencies missed the measured ones by 13% in the median and were mostly too high, most of all in the magnets Fe and FeSn, at 1.7 and 2.6 times the measured."}, "notes": ["BoltzTraP2 interpolated the bands from 2942 irreducible k-points. The sums over the Fermi surface are at 300 K, without spin–orbit coupling. The plasma frequency is Drude's, unscreened. All electrons are taken to have one mean free path λ, which isn't calculated. Correlations that make electrons heavier are left out.", "The remaining notes are on the crystal's structure and ground state.", "r²SCAN+rVV10 puts Cu's and Ag's filled d levels too high, so such a compound's gap is typically 1 to 2 eV too narrow, and can close."], "caution": "Some of these results are doubtful; see the notes after them.", "values": {"plasma_frequency_eV": 0.56, "rms_fermi_velocity_1e5_m_per_s": 1.7, "resistivity_times_mean_free_path_1e-16_ohm_m2": 301, "lowest_plasma_frequency_eV": 0.12, "highest_plasma_frequency_eV": 0.91, "resistivity_times_mean_free_path_along_best_axis_1e-16_ohm_m2": 121, "resistivity_times_mean_free_path_along_worst_axis_1e-16_ohm_m2": null}, "structure": {"cell": {"a": 6.221, "b": 8.135, "c": 6.548, "alpha": 95.71, "beta": 97.46, "gamma": 110.28}, "sites": [["Rb", "1a", 0, 0, 0], ["Ag", "2i", 0.2979, 0.7673, 0.386], ["As", "1e", 0.5, 0.5, 0], ["Cl", "2i", 0.1327, 0.3566, 0.7742], ["Cl", "2i", 0.2681, 0.051, 0.4914], ["Cl", "2i", 0.2916, 0.4637, 0.2919], ["Cl", "2i", 0.4446, 0.7754, -0.0367]], "relaxed_in": "r²SCAN+rVV10", "starting_structure": "a calculated one from the Alexandria database"}, "ground_state": {"method": "r²SCAN+rVV10", "program": "dft", "energy_above_hull_meV_per_atom": 96, "magnetic_order": "none"}, "notes_on_the_results": {"notes": ["The plasma frequency is 0.91 eV at 13° from the normal to the bc plane, 0.31 at 8° from b and 0.12 at 11° from c, with a root mean square of 0.56. On their own k-mesh, these sums have 0.10 states per eV and atom at the Fermi level.", "The resistivity times λ is 121 × 10⁻¹⁶ Ω m² at 12° from the normal to the bc plane, 691 at 7° from b and 4300 at 11° from c, with a harmonic mean of 301. A product of over 999 isn't given as a value, since it is only rough, and the k-mesh's noise can make it far too low.", "A plasma frequency under 0.2 eV may be mostly the k-mesh's noise.", "In this method it has few carriers, whose number rests on a slight overlap of the bands, so these figures are only rough.", "The remaining notes are on the crystal's structure and ground state.", "The crystal's relaxation moved far from the starting structure."]}, "run_times": {"this_property": ["r²SCAN+rVV10 single point with band energies, 9 runs (12 atoms, 144 k-points): from 24 s (bands at 136 k-points) to 71 s (bands at 980 k-points) on 16 vCPUs (Intel Xeon), summing to 6.6 min.", "BoltzTraP2, band interpolation and Boltzmann transport, 4 runs (12 atoms, 3 bands): from 2 s (136 irreducible k-points) to 39 s (2,942 irreducible k-points) on 4 vCPUs (AMD EPYC), summing to 47 s.", "Together these used 1.8 vCPU-hours."]}}